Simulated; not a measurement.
{"formula": "ZrAl2", "space_group": "P6_3/mmc", "property": "relaxed structure and ground state", "method": {"name": "AM05", "program": "VASP 6.6.1", "in_general": "The crystal is relaxed with density functional theory in VASP, a plane-wave PAW code, using AM05, a GGA functional, with spin. DFT starts from a learned potential's guess (PET-MAD or PET-OMat) where that lies near the starting structure, and from the starting structure too where the guess goes far. A few collinear magnetic orders are tried wherever a moment survives, and the relaxation keeps the starting symmetry unless such an order lowers it. All this is at 0 K, for perfectly ordered crystals, without zero-point energy, spin–orbit coupling, a Hubbard U or long-range dispersion forces. VASP gives the energies, forces and stresses, and our own optimiser moves the atoms and the cell, with the stress corrected for the finite cutoff."}, "values": {"volume_Å3_per_atom": 17.33, "density_g_per_cm3": 4.64, "band_gap_eV": 0.0, "magnetic_order": "none"}, "structure": {"cell": {"a": 5.255, "c": 8.694}, "sites": [["Zr", "4f", "1/3", "2/3", 0.0647], ["Al", "2a", 0, 0, 0], ["Al", "6h", 0.8292, 0.6584, 0.25]], "relaxed_in": "AM05", "starting_structure": "a calculated one from the Materials Project", "before_relaxation": {"space_group": "P6_3/mmc", "cell": {"a": 5.276, "c": 8.739}, "sites": [["Zr", "4f", "1/3", "2/3", 0.0651], ["Al", "2a", 0, 0, 0], ["Al", "6h", 0.8293, 0.6586, 0.25]]}}, "notes_on_the_results": {"notes": ["Relaxed ZrAl₂: space group P6_3/mmc, 12 atoms in the primitive cell, 17.33 Å³ per atom, 4.64 g/cm³", "Neighbours: Zr has 12 Al (6 at 3.08, 3 at 3.09 and 3 at 3.11 Å) and 4 Zr (1 at 3.22 and 3 at 3.24 Å). Al1 has 6 Al at 2.67 Å and 6 Zr at 3.09 Å [icosahedron]. Al2 has 6 Al (2 at 2.56, 2 at 2.67 and 2 at 2.69 Å) and 6 Zr (4 at 3.08 and 2 at 3.11 Å) [icosahedron].", "Elemental Zr couldn't be calculated in AM05, so there is no formation energy.", "Magnetism: no moments. No lower state came from starting with parallel spins.", "Band gap (AM05): none, so it is a metal. The density of states at the Fermi level, averaged over about 0.1 eV, is 0.34 per eV per atom."]}, "run_times": {"this_calculation": ["VASP, AM05 single point, 4 runs (12 atoms): from 25 s (144 k-points, light settings) to 51 s (320 k-points) on 16 vCPUs, summing to 2.5 min.", "The learned potential PET-OMat, finite-difference Hessian to precondition DFT's relaxation, 2 runs (12 atoms): 8 to 10 s each on 4 vCPUs (AMD EPYC).", "VASP, AM05 relaxation, 2 runs (12 atoms): 95 s (144 k-points, 4 steps) and 2.3 min (320 k-points, 3 steps) on 16 vCPUs.", "VASP, AM05 single point with band energies (12 atoms, 320 k-points, bands at 64 k-points): 73 s on 16 vCPUs (AMD EPYC).", "Together these used 2.0 vCPU-hours."]}}